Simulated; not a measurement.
{"formula": "BaCu2O2", "space_group": "I4_1/amd", "property": "pair of antisites", "of": {"defect": "Ba and Cu on each other's sites", "ends_as": "another defect, in which an exchanged atom lies far from the site that it was given", "charge": 0}, "method": {"name": "r²SCAN supercell, relaxed in a fixed cell", "program": "dft", "known_error": "It wasn't checked against measurement; in seven tests a larger cell changed it by up to 0.34 eV, and may change it by more where the two atoms aren't neighbours or leave their sites."}, "notes": ["Two nearby atoms of unlike elements, from among Ba and Cu, were exchanged in a supercell of 60 atoms that repeats every 10.4 Å, and all atoms were relaxed in the fixed cell.", "Only the neutral defect was calculated, though in a crystal with a gap a charged one may cost less.", "The remaining notes are on the crystal's structure and ground state.", "r²SCAN puts Cu's and Ag's filled d levels too high, so such a compound's gap is typically 0.8 to 1.5 eV too narrow, and can close."], "caution": "Some of these results are doubtful; see the notes after them.", "values": {"energy_to_exchange_two_nearby_atoms_eV": 1.88}, "structure": {"origin_choice": 2, "cell": {"a": 5.729, "c": 10.034}, "sites": [["Ba", "4a", 0, 0.75, 0.125], ["Cu", "8d", 0, 0, 0.5], ["O", "8e", 0, 0.25, 0.1372]], "relaxed_in": "r²SCAN", "starting_structure": "a measured one from the Crystallography Open Database"}, "ground_state": {"method": "r²SCAN", "program": "dft", "energy_above_hull_meV_per_atom": 0, "magnetic_order": "none"}, "notes_on_the_results": {"notes": ["The pair is Ba–Cu (3.44 Å), whose exchange takes 1.88 eV.", "The exchanged Cu ends 1.7 Å and the exchanged Ba ends 1.0 Å from the site that it was given, so the energy is that of what the swap turns into, and not of a plain pair of antisites. The distances that shorten by 0.4 Å or more, to under 3.6 Å, are 2 Cu–Cu from 3.44 to 2.39 Å, 1 Cu–O from 2.63 to 1.83 Å, 1 Cu–O from 2.87 to 1.88 Å, 1 Ba–Cu from 3.81 to 3.30 Å, 1 Ba–O from 3.49 to 2.68 Å, 1 Cu–Cu from 4.03 to 2.60 Å and 6 more, which may include new bonds. Besides, 1 Cu, 1 Ba and 1 O move by 0.8 to 1.7 Å.", "The crystal's gap in r²SCAN is 1.58 eV, and the swap leaves no level deep in it, and no free electrons or holes.", "A learned potential (PET-OMat) gave DFT its first guess. It also pushed the atoms around this pair to look for other minima, and the lowest that it reached in that way led DFT to the form that counts. Also relaxed: the same pair from its first guess, 0.33 eV higher."]}, "run_times": {"this_property": ["The learned potential PET-OMat, relaxations of a supercell with an antisite pair (60 atoms, 1 defect position): 45 s on 16 vCPUs (Intel Xeon).", "r²SCAN relaxation in a fixed cell, 3 runs (60 atoms, 8 k-points): from 4.1 min (5 steps) to 4.8 min (11 steps) on 16 vCPUs (AMD EPYC), summing to 13 min.", "r²SCAN single point, 5 runs (60 atoms): from 81 s (3×3×3 k-mesh) to 2.6 min (8 k-points, spin-polarised) on 16 vCPUs (AMD EPYC), summing to 10 min.", "r²SCAN single point, 2 runs (10 atoms): 4 s (48 k-points) and 13 s (162 k-points) on 4 vCPUs (AMD EPYC).", "Together these used 6.6 vCPU-hours.", "Its runs, timed or not, include those on the perfect crystal."]}}